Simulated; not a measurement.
{"formula": "Sn2GeTe3", "space_group": "Pm", "property": "effective masses", "method": {"name": "r²SCAN+rVV10 without spin–orbit coupling or phonons, as the bare bands' conductivity masses, averaged over each edge's carriers at 300 K", "program": "The DFT code and BoltzTraP2 26.3.1"}, "notes": ["A carrier's mass is the harmonic mean over directions.", "The distance to the next band is the least at one k-point, among the states within 0.1 eV of the edge.", "Spin–orbit coupling on its heavy atoms can change the masses markedly.", "Coordinates of k are in the reciprocal axes of the conventional cell.", "The remaining notes are on the crystal's structure and ground state.", "The ground state's band edges weren't searched for again with spin–orbit coupling, so its gap with that may be too wide. The ground state's two gaps alone don't show whether spin–orbit coupling has inverted the bands."], "caution": "Some of these results are doubtful; see the notes after them.", "structure": {"cell": {"a": 12.523, "b": 4.368, "c": 13.471, "beta": 91.91}, "sites": [["Sn", "1a", 0, 0, 0], ["Sn", "1a", 0.0003, 0, 0.6657], ["Sn", "1a", 0.0038, 0, 0.3346], ["Sn", "1a", 0.5011, 0, 0.6713], ["Sn", "1a", 0.5035, 0, 0.0046], ["Sn", "1a", 0.5062, 0, 0.3382], ["Sn", "1b", 0.2552, 0.5, 0.8269], ["Sn", "1b", 0.2573, 0.5, 0.1689], ["Ge", "1b", 0.2661, 0.5, 0.4959], ["Ge", "1b", 0.758, 0.5, 0.8208], ["Ge", "1b", 0.7598, 0.5, 0.1554], ["Ge", "1b", 0.7633, 0.5, 0.4884], ["Te", "1a", 0.2434, 0, 0.67], ["Te", "1a", 0.2441, 0, 0.0126], ["Te", "1a", 0.2476, 0, 0.3556], ["Te", "1a", 0.7442, 0, 0.684], ["Te", "1a", 0.7457, 0, 0.0186], ["Te", "1a", 0.7482, 0, 0.3516], ["Te", "1b", 0.4903, 0.5, 0.513], ["Te", "1b", 0.4973, 0.5, 0.8465], ["Te", "1b", 0.4996, 0.5, 0.1806], ["Te", "1b", 0.9851, 0.5, 0.8421], ["Te", "1b", 0.9873, 0.5, 0.1763], ["Te", "1b", 0.9871, 0.5, 0.5087]], "relaxed_in": "r²SCAN+rVV10", "starting_structure": "a calculated one from the Alexandria database"}, "values": {"electron_mass_mₑ": 0.2, "electron_masses_by_direction_mₑ": {"at 2° from c": 0.14, "along b": 0.21, "at 2° from the normal to the bc plane": 0.34}, "electron_density_of_states_mass_mₑ": 0.2, "effective_density_of_conduction_states_at_300_K_per_cm3": 2.3e+18, "conduction_bottom_at": "zone-boundary point k = (0, 0.5, 0)", "distance_to_the_next_conduction_band_eV": 0.11, "hole_mass_mₑ": 0.095, "hole_masses_by_direction_mₑ": {"at 17° from c": 0.059, "at 17° from the normal to the bc plane": 0.11, "along b": 0.17}, "hole_density_of_states_mass_mₑ": 0.1, "effective_density_of_valence_states_at_300_K_per_cm3": 7.9e+17, "valence_top_at": "zone-boundary point k = (0, 0.5, 0)", "distance_to_the_next_valence_band_eV": 0.41}, "ground_state": {"method": "r²SCAN+rVV10", "program": "dft", "energy_above_hull_meV_per_atom": 24, "magnetic_order": "none"}, "notes_on_the_results": {"notes": ["Spin–orbit coupling may invert these bands, which would make these masses false.", "The remaining notes are on the crystal's structure and ground state.", "In r²SCAN+rVV10, a gap as narrow as this crystal's is often half the real one, or less."], "on_the_method": {"known_error": "Spin–orbit coupling takes much of this crystal's gap, so these masses can be far off, which our tests don't cover."}}, "run_times": {"this_property": ["r²SCAN+rVV10 single point with band energies, 6 runs (24 atoms, 36 k-points): from 79 s (bands at 28 k-points) to 9.1 min (bands at 320 k-points) on 16 vCPUs (Intel Xeon), summing to 35 min.", "BoltzTraP2, band interpolation and Boltzmann transport (24 atoms, 6 bands, 718 irreducible k-points): 19 s on 4 vCPUs (AMD EPYC).", "Together these used 9.3 vCPU-hours."]}}